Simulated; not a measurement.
{"formula": "LaCr2Al20", "space_group": "Fd-3m", "property": "surface energy and work function", "of": {"face": "(1 1 0)", "terminations": ["5 Al, with 2 Al at 0.97 Å beneath it as cut", "LaCrAl5, with 5 Al at 1.38 Å beneath it as cut"]}, "method": {"name": "r²SCAN on a slab", "program": "dft", "known_error": "In our r²SCAN tests on four faces of Fe and Ni, work functions were 0.25 to 1.0 eV too low, and Fe's mean surface energy matched measurement; other magnets' are untested."}, "notes": ["The slab was started in the crystal's magnetic order, and no other was tried at the face.", "The surface stress is rough: in our test on one face of a metal, it went from 0.8 to 1.9 N/m with the mesh and the thickness.", "The moments are sizes, for each element's outermost atoms, however deep those lie. Each is within a sphere whose radius is about 0.4 of its atom's shortest bond, so a change in that bond at the face changes the value by that alone.", "The slab's two sides differ, so its energy and stress are their means, and any pair of numbers is in the order of the terminations.", "The slab is bare and stoichiometric. A learned potential (PET-OMat) chose its cut and starting positions, from which r²SCAN relaxed it, with its middle held. A reconstruction may have been missed, and no other thickness was tried.", "The remaining notes are on the crystal's structure and ground state.", "r²SCAN puts the magnetic metals Cr, Fe and Co too low in energy beside many of their compounds, so one that has been made can seem unstable, most of all where that element is among its competing phases.", "r²SCAN can give a metal moments that are too large, or that the real one lacks, and can choose the wrong order."], "structure": {"origin_choice": 2, "cell": {"a": 14.443}, "sites": [["La", "8a", 0.125, 0.125, 0.125], ["Cr", "16d", 0.5, 0.5, 0.5], ["Al", "16c", 0, 0, 0], ["Al", "48f", 0.4894, 0.125, 0.125], ["Al", "96g", 0.0579, 0.0579, 0.3277]], "relaxed_in": "r²SCAN", "starting_structure": "a measured one from the Crystallography Open Database", "slab": {"atoms": 92, "thickness_A": 10.2, "surface_cell": {"a": 10.21, "b": 14.44, "gamma": 90.0}}}, "values": {"mean_surface_energy_J_per_m2": 1.19, "work_function_eV": [4.23, 3.9], "mean_tensile_surface_stress_averaged_over_directions_N_per_m": 1.5, "outer_atoms_move_out_from_slab_middle_A": [{"Al": {"least": -0.07, "greatest": 0.04}}, {"Al": {"least": -0.44, "greatest": 0.34}, "La": -0.01, "Cr": -0.19}], "moment_within_spheres_of_topmost_atoms_μB": [{"Cr": 2.22}, {"Cr": 2.54}], "their_moment_within_spheres_in_the_crystal_μB": [{"Cr": 1.76}, {"Cr": 1.76}]}, "ground_state": {"method": "r²SCAN", "program": "dft", "energy_above_hull_meV_per_atom": 4, "magnetic_order": "ferromagnetic"}, "notes_on_the_results": {"notes": ["The cut breaks 38.0 Al–Al (2.71 to 3.11 Å), 8.1 La–Al (3.13 to 3.23 Å) and 6.8 Cr–Al (2.56 to 2.76 Å) bonds per nm², for the two new faces together.", "Another cut of this face gives 1.19 J/m²."]}, "run_times": {"this_property": ["The learned potential PET-OMat, first guess at the structure, which DFT may not use (46 atoms): 13 s on 4 vCPUs (AMD EPYC).", "The learned potential PET-OMat, screening and relaxations of candidate slabs, 4 runs: from 52 s (at most 96 atoms, 1 face) to 4.7 min (at most 200 atoms, 4 faces) on 16 vCPUs (Intel Xeon), summing to 7.9 min.", "r²SCAN relaxation in a fixed cell, 6 runs (92 atoms, spin-polarised, cell with vacuum): from 1.8 min (16 k-points, 5 steps) to 6.1 min (16 k-points, 8 steps) on 16 vCPUs, summing to 22 min.", "r²SCAN single point, 9 runs (spin-polarised): from 1.9 min (92 atoms, 36 k-points, cell with vacuum) to 5.3 min (92 atoms, 24 k-points, cell with vacuum) on 16 vCPUs (AMD EPYC), summing to 27 min.", "Together these used 15 vCPU-hours.", "These runs were for 6 cuts of its faces together."]}}